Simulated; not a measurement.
{"title": "On bare rutile TiO₂(110), one Ti atom takes 2 dmae", "sort": "removal by an acid", "process": "A model of a step in thermal atomic layer etching. Materials and reagents are varied systematically, so this pair needn't be a known or workable etch.", "surface": "bare rutile TiO₂(110). The reacting atom is one of the top Ti atoms, chosen for its low coordination. It starts with 5 O as neighbours.", "notation": "Each energy is that of its equation's right side less the left, so it's negative where energy is released. What isn't in square brackets is a gas. dmae is 2-dimethylaminoethoxide.", "series": [{"series": "On oxides, a metal atom takes 2 dmae", "what_changes": "the surface", "here": "bare rutile TiO₂(110)"}, {"series": "On the (110) face of a rutile dioxide, a metal atom takes 2 dmae", "what_changes": "the compound", "here": "TiO₂"}, {"series": "On bare rutile TiO₂(110), one Ti atom takes 2 of an anionic ligand", "what_changes": "the ligand", "here": "dmae"}, {"series": "On bare rutile TiO₂(110), one Ti atom takes one dmae after another", "what_changes": "their number", "here": 2}], "method": {"slab": "The slab was cut from the bulk crystal, with 3 trilayers, of which the lowest is held. Its back has split water, which stands in for the crystal below. For this record DFT relaxed all but the 54 held atoms of the slab's 126 (Ti₃₆H₁₂O₇₈), in a periodic cell of 10.97 by 10.97 Å at 72° (1.15 nm²) that is 30 Å high.", "dft": "Plane-wave PAW DFT in our DFT code, with a cutoff of 570 eV (around which the plane waves fade out), the Γ point alone, Gaussian smearing of 0.02 eV and a dipole correction. Each gas is one molecule in a box, at the same cutoff. Structures were converged on r²SCAN+rVV10's own forces, to 0.03 eV/Å unless a doubt says otherwise, by our optimiser, in which a learned potential only chooses the next point. Each energy is then a single point with a search for lower electronic states, magnetic ones included. The values in HSE06-D3(BJ), rev-vdW-DF2, RPBE and ωB97M-V are such single points on r²SCAN+rVV10's structures, and not those methods' own minima or saddles. RPBE has no dispersion term, so can put a state that dispersion binds, as it does a large adsorbed molecule, far too high.", "search": "Each changed surface was searched with the potential PET-MAD-S 1.6, learned from r²SCAN without spin, with D3(BJ) added, in 432 to 528 relaxations from random starts, short hot dynamics, ligands placed anew, hops of anions and hops of protons. Only forms in which every ligand is whole and bonded to the reacting atom, and no other metal atom has moved by over 1.6 Å, were counted. Those counts include a deeper search, from new starts and with more moves of anions, for the surface with 1 dmae on its Ti atom and 1 H on its O atoms and the surface with 2 dmae on its Ti atom and 2 H on its O atoms. More starts were then made from these states' forms and their relatives' (with other ligands, or more or fewer, on this slab or a like one), and most were first relaxed and ranked with a second learned potential. Such a start led DFT to the given form of [the surface with 2 dmae on its Ti atom and 2 H on its O atoms]. This record's counts and times leave out that ranking, and the starts that weren't kept. Molecules' shapes and spins were searched with the learned potential OrbMol-v2. DFT relaxed the lowest one or few of each, and its own lowest is given. A lower form may exist."}, "known_errors": ["This sort missed our check against whether acetylacetone etches oxide powders continuously, a little or not at all, which tests only an order. Over 9 cases, the energy of an atom's whole removal from one flat face in r²SCAN+rVV10 put 7 of 20 like pairs (35%) in the measured order, where the mark was 75% and chance gives 50%. So these energies alone don't tell which oxides an acid etches. No other acid was tested. Split afterwards, 4 of 6 pairs of one valence were right, but only 3 of the other 14. The likely reason is that these energies lack the entropy of the gas that is used up, and so favour a metal that takes more ligands.", "Those repeats were made without any deeper search. On halides, slabs with 1.5 to 2.1 times the atoms changed 12 cases' energies by 0.076 eV on average (2.1% of their mean size), and by at most 0.22. VASP, on the same structures and where it found the same total moments, changed 26 cases' energies by 0.035 eV on average (1.3% of their mean size), and by at most 0.18. A finer k-mesh changed 24 cases' energies by 0.007 eV on average (0.2% of their mean size), and by at most 0.08.", "With two or more ligands on the atom, one search alone can miss a far lower form. ", "Molecules and crystals passed our check of the changes between like cases, against measured or tabulated enthalpies, which include the vibrations that these energies lack. r²SCAN+rVV10's mean errors, with their shares of the enthalpies' mean size, were 0.17 eV (5%) for 19 sublimations of halides, 0.10 eV (9%) for 13 gaseous dimers and adducts, 0.31 eV (33%) for 9 gas reactions that each exchange two to four F for Cl (half of it from InF₃ alone) and 0.33 eV (35%) for 4 reactions that form gaseous acetylacetonates. In the first two groups its values mostly lie above the enthalpies. On r²SCAN+rVV10's structures the four shares were 4, 8, 50 and 52% in HSE06-D3(BJ); 11, 10, 39 and 46% in rev-vdW-DF2; 43, 42, 41 and 53% in RPBE; 4, 5, 35 and 24% in ωB97M-V.", "Energies are electronic ones, extrapolated to no smearing, with no zero-point, thermal or entropy terms and no spin–orbit coupling. They hold for this slab and coverage, and the slab's size wasn't varied for this case.", "These are differences between minima. No barrier was calculated, nor any decomposition of the ligands, and each gas is the one written molecule, though some would condense or form larger ones."], "doubts": ["Some of these results are doubtful; see the notes after them."], "values": [{"quantity": "energy to take up the last ligand from its acid", "definition": "[the surface with 1 dmae on its Ti atom and 1 H on its O atoms] + Hdmae → [the surface with 2 dmae on its Ti atom and 2 H on its O atoms]", "eV": {"r²SCAN+rVV10": -0.53, "HSE06-D3(BJ)": -0.47, "rev-vdW-DF2": -0.43, "RPBE": 0.79, "ωB97M-V": -0.59}, "agreement": "The 4 methods with dispersion agree on the sign, and span 0.16 eV, or 30% of r²SCAN+rVV10's value. RPBE, without dispersion, has the opposite sign to r²SCAN+rVV10."}], "notes": ["In the search for the surface with 2 dmae on its Ti atom and 2 H on its O atoms, the learned potential met a form 1.55 eV below the given one, in which a ligand was no longer bonded to the reacting atom, and which DFT didn't calculate (DFT met a form 0.93 eV lower in which a ligand was no longer bonded to the reacting atom). That form was passed over, so the state may be metastable.", "With 2 dmae, the Ti atom has moved 5.2 Å from its site, and is already partly removed."], "states": {"about": "All of these are r²SCAN+rVV10's, unless a key names another method. An atom's number is its place in the cell, and a bonded neighbour is any atom within about 1.3 times the sum of the covalent radii. A slab's gap and edges are those of the whole thin slab at its k-points, surface states and underside included, so they aren't the material's own. The dipole is the whole cell's, and is positive where its positive end is on top. Numbers differ from state to state. Positions are those of the reacting atom, its ligands and their bonded neighbours, or of the atoms around a vacancy, with the vacuum along +z.", "each": [{"state": "the starting surface", "formula": "Ti₃₆H₁₂O₇₈", "bonded_neighbours_Å": {"Ti98": "O86 1.79, O110 1.94, O109 1.94, O119 1.94, O118 1.94"}, "bonds_that_tie_it_to_the_surface_Å": {"Ti98": [1.79, 1.94, 1.94, 1.94, 1.94]}, "bader_charges_e": {"Ti98": 2.33}, "gap_eV": {"r²SCAN+rVV10": 2.27, "HSE06-D3(BJ)": 3.43}, "band_edges_from_the_vacuum_eV": {"r²SCAN+rVV10": {"highest_filled": -7.53, "lowest_empty": -5.26}, "HSE06-D3(BJ)": {"highest_filled": -8.27, "lowest_empty": -4.84}}, "dipole_e_Å": -0.52}, {"state": "the surface with 1 dmae on its Ti atom and 1 H on its O atoms", "formula": "Ti₃₆C₄H₂₃NO₇₉", "other_starts_relaxed_by_dft_lie_higher_by_eV": [0.03, 0.06, 0.07], "bonded_neighbours_Å": {"Ti98": "O127 1.79, O110 1.96, O119 1.96, O118 1.97, O109 2.00, O86 2.18", "H143": "O122 0.97"}, "bonds_that_tie_it_to_the_surface_Å": {"Ti98": [1.96, 1.96, 1.97, 2.0, 2.18]}, "ligands'_bonds_to_metal_atoms_Å": ["dmae: O127–Ti98 1.79, N130–Ti97 2.53"], "rise_from_its_starting_place_Å": 0.42, "bader_charges_e": {"Ti98": 2.36, "O127": -1.13, "N130": -1.05, "sum over the ligands": -0.4}, "gap_eV": {"r²SCAN+rVV10": 2.25, "HSE06-D3(BJ)": 3.41}, "dipole_e_Å": 0.23}, {"state": "the surface with 2 dmae on its Ti atom and 2 H on its O atoms", "formula": "Ti₃₆C₈H₃₄N₂O₈₀", "other_starts_relaxed_by_dft_lie_higher_by_eV": [0.05, 0.2, 0.42], "bonded_neighbours_Å": {"Ti98": "O124 1.81, O145 1.82, O125 1.95, O129 2.00, O112 2.07", "H127": "O119 0.97", "H128": "O109 0.97"}, "bonds_that_tie_it_to_the_surface_Å": {"Ti98": [1.81, 1.95, 2.07]}, "ligands'_bonds_to_metal_atoms_Å": ["dmae: O129–Ti98 2.00, O129–Ti100 2.09, N132–Ti99 2.46", "dmae: O145–Ti98 1.82, N148–Ti98 2.72"], "rise_from_its_starting_place_Å": 2.23, "bader_charges_e": {"Ti98": 2.28, "O129": -1.19, "N132": -1.05, "O145": -1.14, "N148": -1.06, "sum over the ligands": -1.02}, "gap_eV": {"r²SCAN+rVV10": 2.25, "HSE06-D3(BJ)": 3.4}, "band_edges_from_the_vacuum_eV": {"r²SCAN+rVV10": {"highest_filled": -5.75, "lowest_empty": -3.51}, "HSE06-D3(BJ)": {"highest_filled": -6.47, "lowest_empty": -3.07}}, "dipole_e_Å": 0.61}, {"state": "Hdmae", "formula": "C₄H₁₁NO", "bonded_neighbours_Å": {"H1": "O2 0.97"}, "bader_charges_e": {"H1": 0.57, "O2": -1.14, "N5": -1.05}}]}, "notes_on_the_results": {"doubts": ["Binding on this face swings with the number of layers. On the bare slab, split water is bound about 0.1 eV (8%) more strongly than the mean for six and seven layers, and NH₃ within 2% of it. The slab's highest filled level lies in its lower half, about 0.3 eV inside the upper half's gap."]}, "run_times": ["r²SCAN+rVV10 relaxation in our DFT code, with the learned potential PET-MAD choosing the steps, 10 runs (126 to 160 atoms): 57 to 255 s each on 16 vCPUs (AMD EPYC, AMD EPYC 9755, Intel Xeon).", "r²SCAN+rVV10 single point in our DFT code, with a search for lower electronic states, 10 runs (126 to 160 atoms): 87 to 429 s each on 16 vCPUs (AMD EPYC, AMD EPYC 9755, Intel Xeon, Intel Xeon 6975P-C).", "search for low forms with the learned potential PET-MAD and D3(BJ), 6 runs (129 to 160 atoms): 1,564 to 6,318 s each on 16 vCPUs (AMD EPYC, Intel Xeon).", "search for low forms with the learned potential PET-MAD and D3(BJ) (126 atoms): 2,694 s on 32 vCPUs (AMD EPYC).", "rev-vdW-DF2 single point in our DFT code, with a search for lower electronic states, 3 runs (126 to 160 atoms): 41 to 135 s each on 16 vCPUs (AMD EPYC, AMD EPYC 9755, Intel Xeon).", "RPBE single point in our DFT code, with a search for lower electronic states, 3 runs (126 to 160 atoms): 26 to 94 s each on 16 vCPUs (AMD EPYC, AMD EPYC 9755, Intel Xeon).", "HSE06-D3(BJ) single point in our DFT code, with a search for lower electronic states (126 atoms): 19 s on one H200.", "ωB97M-V single point in our DFT code, with a search for lower electronic states, 3 runs (126 to 160 atoms): 35 to 46 s each on one H100.", "HSE06-D3(BJ) single point in our DFT code, with a search for lower electronic states, 2 runs (143 to 160 atoms): 19 to 23 s each on one H100.", "search for a molecule's low forms with the learned potential OrbMol-v2 (17 atoms): 43 s on 8 vCPUs (AMD EPYC).", "r²SCAN+rVV10 relaxation of a molecule in our DFT code, with the learned potential OrbMol-v2 choosing the steps (17 atoms): 22 s on 16 vCPUs (AMD EPYC).", "r²SCAN+rVV10 single point of a molecule in our DFT code, with a search for lower electronic states (17 atoms): 51 s on 8 vCPUs (AMD EPYC).", "rev-vdW-DF2 single point of a molecule in our DFT code, with a search for lower electronic states (17 atoms): 31 s on 8 vCPUs (AMD EPYC).", "RPBE single point of a molecule in our DFT code, with a search for lower electronic states (17 atoms): 18 s on 8 vCPUs (AMD EPYC).", "HSE06-D3(BJ) single point of a molecule in our DFT code, with a search for lower electronic states (17 atoms): 17 s on one H200.", "ωB97M-V single point of a molecule in our DFT code, with a search for lower electronic states (17 atoms): 19 s on one H200."]}